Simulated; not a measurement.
{"formula": "VMnIr6", "space_group": "P4/mmm", "property": "relaxed structure and formation energy", "method": {"name": "r²SCAN", "program": "dft", "known_error": "On magnetic metals in our tests, it missed measured formation enthalpies by 0.08 eV per atom and volumes by 2% on average. Its competing phases and elements may have used any of our builds. Put on one zero, their energies agreed within 0.13 meV per atom in nine of ten, but about one magnetic run in fifty ended in another state."}, "notes": ["A learned potential took the relaxation's first steps, and DFT finished it. No distortion of lower symmetry was looked for, except any that an order of spins or orbitals brings, so the crystal may be unstable against one.", "The values with spin–orbit coupling rest on a further run, with no atom moved and the spins started along c. All the others leave it out.", "The hull is built from a list of measured and predicted phases of these elements, in the same method. Most of those were relaxed by a learned potential and then loosely by DFT, which in a few left the potential's cell as it was.", "In our tests the cohesive energies of 22 transition metals missed by 0.4 eV per atom on average, and a compound carries its elements' errors in proportion.", "The states at the Fermi level are averaged over about 0.1 eV.", "A label such as Ir1 counts that element's sites, in the structure's order.", "The formation energy is relative to bcc V, antiferromagnetic δ-Mn (lower in r²SCAN than its usual form) and fcc Ir.", "Our list of phases has no other structure of this formula, so none was compared.", "r²SCAN can give a metal moments that are too large, or that the real one lacks, and can choose the wrong order."], "structure": {"cell": {"a": 5.398, "c": 3.811}, "sites": [["V", "1a", 0, 0, 0], ["Mn", "1c", 0.5, 0.5, 0], ["Ir", "2f", 0, 0.5, 0], ["Ir", "4k", 0.2471, 0.2471, 0.5]], "relaxed_in": "r²SCAN", "before_relaxation": {"source": "a calculated one from the Alexandria database", "space_group": "P4/mmm", "cell": {"a": 5.432, "c": 3.825}, "sites": [["V", "1a", 0, 0, 0], ["Mn", "1c", 0.5, 0.5, 0], ["Ir", "2f", 0, 0.5, 0], ["Ir", "4k", 0.2487, 0.2487, 0.5]]}}, "values": {"formation_energy_eV_per_atom": -0.394, "energy_above_hull_meV_per_atom": 9, "cohesive_energy_eV_per_atom": 6.72, "band_gap_eV": 0.0, "states_at_fermi_level_per_eV_per_atom": 0.74, "unenhanced_sommerfeld_coefficient_mJ_per_K2_per_mol_of_atoms": 1.75, "density_g_per_cm3": 18.83, "volume_Å3_per_atom": 13.88, "magnetic_order": "ferromagnetic", "kind_of_order_is_decided_in_this_method": true, "net_moment_μB_per_formula_unit": 3.01, "formation_energy_with_spin_orbit_eV_per_atom": -0.395, "band_gap_with_spin_orbit_eV": 0.0, "states_at_fermi_level_with_spin_orbit_per_eV_per_atom": 0.76, "dimensions_of_bonding": 3, "is_polar": false, "nearest_neighbours_Å": {"Ir–Ir": 2.67, "V–Ir": 2.68, "Mn–Ir": 2.7}, "neighbours": {"V": "12 Ir (8 at 2.68 and 4 at 2.70 Å) [cuboctahedron]", "Mn": "12 Ir (4 at 2.70 and 8 at 2.71 Å) [cuboctahedron]", "Ir1": "8 Ir at 2.70 Å, 2 V at 2.70 Å and 2 Mn at 2.70 Å [cuboctahedron]", "Ir2": "8 Ir (2 at 2.67, 4 at 2.70 and 2 at 2.73 Å), 2 V at 2.68 Å and 2 Mn at 2.71 Å [cuboctahedron]"}, "shortest_distances_of_other_pairs_Å": {"V–V": 3.81, "Mn–Mn": 3.81, "V–Mn": 3.82}, "lowest_mixture_of_other_formulas": [{"formula": "VIr3", "space_group": "P6_3/mmc", "share_of_atoms": 0.5, "formation_energy_eV_per_atom": -0.554, "structure_is_from": "the Materials Project"}, {"formula": "MnIr7", "space_group": "Fm-3m", "share_of_atoms": 0.333, "formation_energy_eV_per_atom": -0.144, "structure_is_from": "Alexandria"}, {"formula": "MnIr", "space_group": "P4/mmm", "share_of_atoms": 0.167, "formation_energy_eV_per_atom": -0.471, "structure_is_by_analogy": true}], "energy_above_that_mixture_meV_per_atom": 9}, "notes_on_the_results": {"notes": ["The VIr₃ in the mixture lies 19 meV per atom below a measured form, which is in space group Pm-3m (COD 1538096)."]}, "run_times": {"relaxation_and_ground_state": ["The learned potential PET-OMat, first guess at the structure, which DFT may not use (8 atoms): 11 s on 4 vCPUs (AMD EPYC).", "r²SCAN single point, 8 runs (spin-polarised): from 9 s (8 atoms, 72 k-points) to 35 s (8 atoms, 896 k-points) on 4 vCPUs (AMD EPYC), summing to 3.1 min.", "r²SCAN single point, 5 runs (spin-polarised): from 11 s (16 atoms, 192 k-points, light settings) to 76 s (32 atoms, 224 k-points) on 16 vCPUs (AMD EPYC), summing to 2.6 min.", "r²SCAN relaxation, 4 runs (spin-polarised): from 12 s (8 atoms, 350 k-points, 5 steps) to 76 s (32 atoms, 96 k-points, 4 steps) on 16 vCPUs (AMD EPYC), summing to 2.0 min.", "r²SCAN single point with band energies (8 atoms, 896 k-points, bands at 198 k-points, spin-polarised): 19 s on 16 vCPUs (AMD EPYC).", "r²SCAN single point with density of states (8 atoms, 250 k-points, 2,000-point k-mesh for the density of states, spin-polarised): 16 s on 16 vCPUs (AMD EPYC).", "r²SCAN+SOC single point with density of states (8 atoms, 250 k-points, 2,000-point k-mesh for the density of states): 30 s on 16 vCPUs (AMD EPYC).", "Together these used 1.7 vCPU-hours."]}}